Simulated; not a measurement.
{"formula": "LaTiIr2Al", "space_group": "I-4m2", "property": "Mössbauer parameters", "of": {"nucleus": "193Ir"}, "method": {"name": "r²SCAN", "program": "dft", "known_error": "These runs use's own PAW data, which differ from the ground state's."}, "notes": ["Spin–orbit coupling is left out, which can move the gradients at and beside Ir. In our tests it moved some heavy elements' by next to nothing, and Bi's in Bi₂Se₃ by over half.", "Where the asymmetry is near 1, the signs and Vzz's axis say little."], "values": {"sites": {"Ir": {"isomer_shift_mm_per_s": 2.22, "quadrupole_splitting_mm_per_s": -5.24, "Vzz_1e21_V_per_m2": -30.8, "asymmetry": 0.81, "Vzz_axis": "along c (towards a neighbouring Ir)"}}}, "structure": {"cell": {"a": 4.105, "c": 11.498}, "sites": [["La", "2a", 0, 0, 0], ["Ti", "2c", 0, 0.5, 0.25], ["Ir", "4e", 0, 0, 0.382], ["Al", "2d", 0, 0.5, 0.75]], "relaxed_in": "r²SCAN", "starting_structure": "a calculated one from the Alexandria database"}, "ground_state": {"method": "r²SCAN", "program": "dft", "energy_above_hull_meV_per_atom": 0, "magnetic_order": "none"}, "notes_on_the_results": {"notes": ["The parameters are for atoms at rest. Velocities are for the γ ray of 73 keV. The splitting has the sign of eQVzz, for the ground level's tabulated quadrupole moment Q of +751 mb (Stone, IAEA, INDC(NDS)-0833, 2021).", "By Löwdin's projections in the DFT code, Ir's d orbitals hold 8.10 electrons, and dxy + dx²−y² − (dxz + dyz)/2 − dz² is +0.11, with z along the axis of Vzz. These counts move charge from anions to cations, so they compare only between sites with like neighbours, and to about 0.03 electron. A positive imbalance makes Vzz more positive, but uneven p orbitals, which aren't counted, often outweigh it.", "The isomer shift is against Ir metal, from the density at the nucleus by a straight line that is fitted to the measured shifts of 7 sites. So few sites make the known error itself unsure, and five of them are complex ions, which we calculated in salts of our own choice."]}, "run_times": {"this_property": ["r²SCAN single point with electric field gradients (5 atoms, 4,000 k-points): 83 s on 4 vCPUs (Intel Xeon).", "r²SCAN single point with electric field gradients on a coarser k-mesh as a check (5 atoms, 1,944 k-points): 64 s on 4 vCPUs (Intel Xeon).", "r²SCAN single point (5 atoms, 864 k-points): 16 s on 4 vCPUs (AMD EPYC).", "Together these used 11 vCPU-minutes."]}}